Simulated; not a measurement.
{"formula": "Fe3Pd12Cu", "space_group": "P4/mmm", "property": "Bader charges", "method": {"name": "r²SCAN, with Bader's analysis of the density", "program": "our DFT code", "known_error": "In our tests on over 100 crystals, our DFT code's and VASP's mean charges of an element differed by 0.01 e in the median, and by about 0.3 e at most, in perchlorates, where our DFT code's match a calculation with all the electrons."}, "notes": ["Sites are numbered by element in the order of the structure's list, and are given only where an element's atoms differ by 0.05 e or more.", "A Bader charge is not an oxidation state: in a salt it's usually smaller, and in an alloy it also counts how the atoms share the space.", "Our own script averages the atoms' charges, and gives any maximum of the density on a bond between two like atoms of a non-metal or metalloid to those atoms.", "Electrons between the atoms, as in an electride, count as an atom's unless the density has a maximum there.", "The remaining notes are on the crystal's structure and ground state.", "r²SCAN puts the magnetic metals Cr, Fe and Co too low in energy beside many of their compounds, so one that has been made can seem unstable, most of all where that element is among its competing phases.", "r²SCAN can give a metal moments that are too large, or that the real one lacks, and can choose the wrong order."], "structure": {"cell": {"a": 3.859, "c": 15.397}, "sites": [["Fe", "1a", 0, 0, 0], ["Fe", "2g", 0, 0, 0.2535], ["Pd", "1c", 0.5, 0.5, 0], ["Pd", "1d", 0.5, 0.5, 0.5], ["Pd", "2h", 0.5, 0.5, 0.2496], ["Pd", "4i", 0, 0.5, 0.125], ["Pd", "4i", 0, 0.5, 0.374], ["Cu", "1b", 0, 0, 0.5]], "relaxed_in": "r²SCAN", "starting_structure": "a calculated one from the Alexandria database"}, "values": {"mean_charges_e": {"Fe": 0.85, "Pd": -0.24, "Cu": 0.28}, "charges_of_unlike_sites_e": {"Pd1": -0.28, "Pd2": -0.14, "Pd3": -0.26, "Pd4": -0.27, "Pd5": -0.2}, "mean_basin_volumes_Å3": {"Fe": 10.7, "Pd": 15.5, "Cu": 11.5}}, "ground_state": {"method": "r²SCAN", "program": "our DFT code", "energy_above_hull_meV_per_atom": 19, "magnetic_order": "ferromagnetic"}, "run_times": {"this_property": ["Our DFT code, r²SCAN single point with Bader charges (16 atoms, 1,152 k-points, spin-polarised): 3.0 min on 16 vCPUs (Intel Xeon)."]}}